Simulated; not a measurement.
{"material": "amorphous Al₇₃Ba₂₀Hf₇ oxide", "family": "amorphous high-κ oxides", "design": {"base": "Al", "second": "Ba", "second_percent": 20, "third": "Hf", "third_percent": 7, "fourth": null, "fourth_percent": 0, "nitrogen": 0}, "nominal_atomic_percent": {"Al": 29.98, "Ba": 8.21, "Hf": 2.87, "O": 58.93}, "method": "One cell of this glass, which learned potentials quenched from the melt and DFT then relaxed. One cell's values scatter about the glass's. Springs kept the hot anions from pairing. So fast a quench leaves more disorder than a real glass has, and the composition may really crystallise or unmix. VASP then calculated the cells in r²SCAN+rVV10 at one k-point, without spin. A cell counts as relaxed if no force is over 0.15 eV/Å. A learned potential proposes how the ions follow a strain or a field, and directions in which it slides are pinned. That can leave one cell's modulus a fifth too high. The moduli are Voigt's averages, an upper bound. Neighbours are counted within 1.32 times the cation's usual distance to its three nearest anions, and their means are over the cations. The mean bond length averages each kind of bond's median. The formation energy is from the elements' crystals and molecules, whose runs had their own cutoff and k-meshes, with no correction. The electrons' responses are plain r²SCAN's. The spectrum is of independent electrons on a finer mesh, with the empty bands raised by HSE06's shift. Tauc's line is fitted where α is 30,000 to 200,000 per cm, and no gap is given where it ends well below the cells' lowest transitions. The index is at 633 nm, from ε∞ in a finite field, with that spectrum's dispersion.", "check_against_measurements": {"summary": "Against measurements on dense films and bulk glasses of oxides and oxynitrides, this method's mean error, and its root-mean-square error in a change, were: density 1% low and 5% (45 cases); Young's modulus 18% low and 21% (29 cases); index 1% high and 3% (34 cases); dielectric constant κ 3% low and 37% (76 cases); Tauc gap 13% low and 23% (31 cases, and 1 with no value). Over amorphous materials of all sorts, they were 1% high and 2% for 50 bond lengths, and 1% high and 13% for 53 coordination numbers. No formation energy or thermal conductivity was compared.", "properties": {"density": {"bar": "met", "least_change_taken_as_resolved": "12%"}, "Young's modulus": {"bar": "missed, with an error in a change of 21% (23% among films), against a bar of 11% and 64% for predicting no change", "least_change_taken_as_resolved": "26%"}, "refractive index": {"bar": "missed, with an error in a change of 4.1% among films, against a bar of 3.5% and 19% for predicting no change", "least_change_taken_as_resolved": "7%"}, "dielectric constant κ": {"bar": "missed, with an error in a change of 37% (45% among films), against a bar of 15% and 90% for predicting no change", "least_change_taken_as_resolved": "57%"}, "Tauc gap": {"bar": "missed, with an error in a change of 23%, against a bar of 9% and 39% for predicting no change", "least_change_taken_as_resolved": "26%"}, "mean bond length": {"bar": "missed, with an error in a change of 2.7% among films, against a bar of 2% and 22% for predicting no change", "least_change_taken_as_resolved": "4%"}, "mean coordination number": {"bar": "missed, with an error in a change of 13% (15% among films), against a bar of 10% and 69% for predicting no change", "least_change_taken_as_resolved": "17%"}}}, "atoms_in_the_cell": {"Al": 30, "Ba": 8, "Hf": 3, "O": 59}, "density_g_per_cm3": 4.049, "youngs_modulus_gpa": 94.849, "mean_coordination": 5.0, "mean_bond_length_angstrom": 2.109, "formation_energy_ev_per_atom": -3.311, "bulk_modulus_gpa": 64.344, "shear_modulus_gpa": 37.809, "failures": [], "structure_from_the_learned_potential": {"cubic_cell_side_angstrom": 11.15, "positions_angstrom": {"Al": [[7.136, 9.337, 10.146], [10.124, 2.648, 2.715], [8.039, 10.338, 2.976], [7.249, 1.638, 3.707], [5.444, 7.992, 8.315], [8.406, 5.113, 2.819], [10.874, 3.11, 9.07], [9.013, 10.992, 5.383], [2.168, 9.826, 10.93], [3.006, 5.951, 4.948], [5.356, 4.026, 3.644], [8.609, 8.66, 7.483], [2.196, 8.134, 8.261], [0.915, 1.58, 0.243], [0.13, 4.83, 4.356], [7.128, 7.647, 1.573], [3.582, 9.007, 5.807], [11.134, 7.717, 9.541], [4.099, 7.506, 10.722], [3.743, 2.326, 1.427], [1.023, 5.478, 7.321], [9.241, 3.06, 0.3], [2.675, 0.282, 3.913], [4.99, 0.354, 10.337], [6.336, 3.001, 10.708], [9.324, 5.952, 5.885], [5.138, 5.308, 1.02], [0.479, 1.722, 4.938], [7.826, 0.308, 0.504], [9.652, 7.727, 0.981]], "Ba": [[4.091, 4.738, 8.477], [1.4, 5.3, 1.113], [7.933, 5.75, 9.225], [0.468, 8.2, 4.622], [5.111, 0.83, 6.224], [4.551, 9.624, 2.259], [11.094, 10.947, 8.168], [6.144, 6.966, 5.192]], "Hf": [[10.986, 10.544, 2.279], [7.641, 1.364, 8.647], [9.17, 2.81, 6.195]], "O": [[7.229, 0.766, 2.188], [3.855, 5.762, 11.03], [3.673, 7.584, 8.937], [11.089, 3.354, 5.391], [8.26, 10.889, 9.883], [5.613, 8.258, 10.198], [7.594, 1.635, 6.658], [0.862, 4.049, 8.22], [1.562, 5.809, 3.943], [10.647, 6.923, 10.967], [0.542, 1.719, 9.721], [8.55, 6.601, 1.872], [4.49, 3.923, 2.029], [7.184, 8.658, 8.475], [7.439, 0.043, 4.545], [1.006, 10.942, 0.591], [4.961, 8.93, 6.868], [6.613, 3.102, 8.984], [9.906, 4.036, 10.22], [8.081, 8.296, 0.168], [11.061, 5.927, 6.047], [8.813, 3.711, 1.847], [2.595, 5.682, 6.628], [0.086, 3.983, 2.82], [6.448, 4.619, 0.105], [2.09, 9.034, 6.786], [8.884, 10.237, 6.903], [10.325, 0.957, 5.865], [3.52, 7.633, 4.726], [1.518, 10.212, 3.352], [7.848, 2.03, 10.966], [4.957, 1.989, 0.053], [2.958, 8.441, 0.528], [9.061, 10.55, 1.439], [6.76, 5.042, 3.342], [5.534, 6.962, 1.506], [10.447, 1.969, 0.993], [5.857, 6.34, 7.817], [9.504, 5.494, 4.179], [11.122, 1.268, 3.305], [6.242, 10.579, 0.115], [2.184, 2.68, 0.722], [2.111, 1.301, 5.209], [1.266, 9.042, 9.579], [3.859, 10.374, 4.731], [8.582, 7.462, 6.206], [9.887, 8.338, 8.589], [7.048, 8.899, 2.796], [9.564, 2.264, 8.17], [4.4, 4.955, 4.722], [10.798, 8.537, 2.015], [8.606, 4.633, 6.739], [1.046, 6.798, 8.495], [8.781, 2.471, 4.096], [5.827, 2.456, 4.198], [3.564, 1.019, 2.572], [5.782, 0.545, 8.783], [9.615, 10.104, 3.952], [3.415, 10.882, 10.416]]}}, "structure_relaxed_by_dft": {"cubic_cell_side_angstrom": 11.158, "positions_angstrom": {"Al": [[7.141, 9.341, 10.154], [10.127, 2.649, 2.722], [8.057, 10.354, 2.965], [7.256, 1.636, 3.71], [5.432, 8.02, 8.315], [8.407, 5.117, 2.826], [10.883, 3.13, 9.081], [9.037, 10.994, 5.38], [2.162, 9.843, 10.927], [3.003, 5.966, 4.939], [5.363, 4.026, 3.656], [8.606, 8.635, 7.502], [2.177, 8.159, 8.254], [0.922, 1.596, 0.253], [0.124, 4.83, 4.368], [7.137, 7.647, 1.578], [3.568, 9.017, 5.798], [11.14, 7.712, 9.567], [4.078, 7.519, 10.697], [3.759, 2.328, 1.435], [1.023, 5.504, 7.315], [9.244, 3.067, 0.308], [2.693, 0.284, 3.897], [4.995, 0.356, 10.363], [6.336, 3.014, 10.722], [9.319, 5.928, 5.889], [5.137, 5.319, 1.013], [0.495, 1.719, 4.941], [7.84, 0.314, 0.496], [9.665, 7.727, 0.986]], "Ba": [[4.121, 4.734, 8.43], [1.431, 5.312, 1.157], [7.941, 5.734, 9.204], [0.427, 8.216, 4.612], [5.134, 0.788, 6.242], [4.537, 9.562, 2.285], [11.019, 10.957, 8.26], [6.145, 6.988, 5.188]], "Hf": [[10.995, 10.562, 2.273], [7.642, 1.393, 8.674], [9.196, 2.784, 6.202]], "O": [[7.265, 0.779, 2.183], [3.87, 5.774, 11.014], [3.658, 7.607, 8.925], [11.1, 3.348, 5.401], [8.279, 10.91, 9.876], [5.604, 8.269, 10.202], [7.629, 1.587, 6.676], [0.837, 4.077, 8.21], [1.552, 5.819, 3.949], [10.688, 6.914, 11.006], [0.571, 1.758, 9.736], [8.562, 6.608, 1.885], [4.501, 3.929, 2.034], [7.165, 8.702, 8.468], [7.461, 0.041, 4.542], [1.005, 10.964, 0.581], [4.944, 8.964, 6.871], [6.62, 3.139, 8.996], [9.899, 4.04, 10.229], [8.087, 8.291, 0.166], [11.058, 5.927, 6.045], [8.816, 3.715, 1.856], [2.593, 5.712, 6.623], [0.083, 3.983, 2.832], [6.461, 4.628, 0.119], [2.07, 9.041, 6.766], [8.957, 10.168, 6.862], [10.356, 0.942, 5.879], [3.533, 7.643, 4.712], [1.519, 10.223, 3.352], [7.852, 2.039, 10.965], [4.968, 1.991, 0.066], [2.945, 8.449, 0.514], [9.082, 10.564, 1.417], [6.774, 5.035, 3.379], [5.543, 6.955, 1.539], [10.455, 1.976, 0.993], [5.849, 6.368, 7.812], [9.51, 5.489, 4.181], [11.122, 1.266, 3.31], [6.259, 10.591, 0.108], [2.187, 2.683, 0.762], [2.14, 1.328, 5.175], [1.248, 9.056, 9.584], [3.864, 10.377, 4.72], [8.561, 7.421, 6.245], [9.846, 8.295, 8.648], [7.062, 8.911, 2.789], [9.58, 2.265, 8.191], [4.393, 4.963, 4.717], [10.803, 8.549, 2.026], [8.62, 4.603, 6.749], [1.03, 6.822, 8.486], [8.794, 2.459, 4.106], [5.834, 2.454, 4.214], [3.592, 0.989, 2.546], [5.788, 0.582, 8.814], [9.632, 10.125, 3.937], [3.421, 10.881, 10.399]]}}, "run_times": ["melt and quench on the learned potential PET-MAD-S 1.6 (with VASP's single points, to correct its pressure), 6 runs (100 to 102 atoms): 6,837 to 7,922 s each on 4 vCPUs (AMD EPYC, Intel Xeon).", "r²SCAN+rVV10 relaxation in VASP, 6 runs (100 to 102 atoms): 309 to 958 s each on 16 vCPUs (AMD EPYC).", "r²SCAN response to a field in VASP, 4 runs (100 to 102 atoms): 736 to 2,113 s each on 16 vCPUs (AMD EPYC, Intel Xeon).", "r²SCAN+rVV10 force constants in VASP, 4 runs (100 to 102 atoms): 424 to 762 s each on 16 vCPUs (AMD EPYC, Intel Xeon).", "r²SCAN+rVV10 elastic constants in VASP, 6 runs (100 to 102 atoms): 725 to 1,490 s each on 16 vCPUs (AMD EPYC, Intel Xeon).", "HSE06 levels in VASP, 4 runs (100 to 102 atoms): 138 to 353 s each on 16 vCPUs (AMD EPYC, Intel Xeon).", "r²SCAN optical spectrum in VASP, 4 runs (100 to 102 atoms): 887 to 1,850 s each on 16 vCPUs (AMD EPYC)."]}